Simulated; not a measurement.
{"formula": "Rb2UCl4F2", "space_group": "C2/m", "property": "magnetic ground state among collinear orders", "method": {"name": "r²SCAN+U (U = 1 eV on uranium)", "program": "dft", "known_error": "On oxides and halides of Ce and uranium we have tested it on only two measured magnets, which are too few to give its error."}, "notes": ["The moments are spins alone, and a site's is that within a sphere whose radius is about 0.4 of its atom's shortest bond.", "The values with spin–orbit coupling rest on a further run, with no atom moved and the spins started along c. All the others leave it out. A small change in an actinide's spin doesn't show that the coupling matters little.", "The moments on uranium are the spins alone, without the orbital moment, which opposes the spin and is usually as large or larger. The real moments on uranium, and their order, may be quite different, or they may vanish.", "In our tests on UO₂, CeO₂ and CeF₃, the gap in r²SCAN+U was about 1 to 3 eV too narrow (against the measured gaps in Chen and Kaltsoyannis, J. Phys. Chem. C 126, 11426, 2022; Lukens et al., Chemical Science, 2023; and Itoh et al., Journal of Luminescence, 2009).", "With spin–orbit coupling a gap in r²SCAN+U is usually too narrow, so it needn't be nearer the real one than the gap without."], "caution": "Some of these results are doubtful; see the notes after them.", "structure": {"cell": {"a": 11.606, "b": 7.66, "c": 5.657, "beta": 99.76}, "sites": [["Rb", "4i", 0.3356, 0, 0.6809], ["U", "2a", 0, 0, 0], ["Cl", "8j", 0.1053, 0.2563, 0.7906], ["F", "4i", 0.1391, 0, 0.2868]], "relaxed_in": "r²SCAN+U (U = 1 eV on uranium)", "starting_structure": "a calculated one from the Alexandria database"}, "values": {"magnetic_order": "ferromagnetic", "kind_of_order_is_decided_in_this_method": false, "net_moment_μB_per_formula_unit": 2.0, "magnetisation_T": 0.094, "site_moments_μB": {"U": 1.59, "F": -0.03}, "with_spin_orbit": {"sizes_of_spin_moments_μB": {"U": 1.5}, "net_spin_moment_μB_per_formula_unit": 1.9}, "without_it_on_the_same_k_points": {"sizes_of_spin_moments_μB": {"U": 1.59}, "net_spin_moment_μB_per_formula_unit": 2.0}, "list_of_orders": [{"order": "spins opposed in all of the U–U pairs at 5.66 Å and half at 6.95 Å", "energy_meV_per_magnetic_atom": -0.1}, {"order": "spins opposed in all of the U–U pairs at 5.66 Å and none at 6.95 Å", "energy_meV_per_magnetic_atom": -0.1}, {"order": "spins opposed in all of the U–U pairs at 5.66 Å and all at 6.95 Å", "energy_meV_per_magnetic_atom": 0.0}, {"order": "spins opposed in none of the U–U pairs at 5.66 Å and half at 6.95 Å", "energy_meV_per_magnetic_atom": 0.0}, {"order": "parallel spins", "energy_meV_per_magnetic_atom": 0}]}, "ground_state": {"method": "r²SCAN+U", "program": "dft", "energy_above_hull_meV_per_atom": 11}, "notes_on_the_results": {"notes": ["By their coarse meshes of k-points, the list's energies can be several meV off.", "The lowest orders that were compared lie within 1 meV per magnetic atom of each other, so in this method the crystal would order only below about 10 K, if at all, unless other pairs of spins couple more strongly.", "The magnetic order is undecided, since the lowest states are too close to rank with confidence. One of them has opposed spins and no net moment, and the values are for another.", "This is the lowest state found from seven collinear starts. The list's distances and energies, per U, are from rougher runs with fewer k-points, on the structure relaxed from parallel spins. With the full k-points, and relaxed only where that promised a gain, the best other state lies within 0.1 meV per U of it. The gap depends on the order: in r²SCAN+U and on the same k-points, another state, with opposed spins and no net moment, has a gap that is 0.08 eV wider. The list leaves out further states, from 0.0 up.", "The electrons with a U may settle in several states, and this is the lowest that a search found in this cell."]}}